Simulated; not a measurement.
{"formula": "La3Ni8Cu", "space_group": "R3m", "property": "Bader charges", "method": {"name": "r²SCAN, with Bader's analysis of the density", "program": "our DFT code", "known_error": "In our tests on over 100 crystals, our DFT code's and VASP's mean charges of an element differed by 0.01 e in the median, and by about 0.3 e at most, in perchlorates, where our DFT code's match a calculation with all the electrons."}, "notes": ["Sites are numbered by element in the order of the structure's list, and are given only where an element's atoms differ by 0.05 e or more.", "A Bader charge is not an oxidation state: in a salt it's usually smaller, and in an alloy it also counts how the atoms share the space.", "Our own script averages the atoms' charges, and gives any maximum of the density on a bond between two like atoms of a non-metal or metalloid to those atoms.", "Electrons between the atoms, as in an electride, count as an atom's unless the density has a maximum there."], "structure": {"cell": {"a": 5.02, "c": 24.897}, "sites": [["La", "3a", 0, 0, 0], ["La", "3a", 0, 0, 0.1292], ["La", "3a", 0, 0, 0.5188], ["Ni", "3a", 0, 0, 0.3186], ["Ni", "3a", 0, 0, 0.8199], ["Ni", "9b", 0.1679, 0.8321, 0.9052], ["Ni", "9b", 0.1693, 0.8307, 0.3998], ["Cu", "3a", 0, 0, 0.6403]], "relaxed_in": "r²SCAN", "starting_structure": "a calculated one from the Alexandria database"}, "values": {"mean_charges_e": {"La": 1.2, "Ni": -0.43, "Cu": -0.16}, "charges_of_unlike_sites_e": {"La1": 1.25, "La2": 1.17, "La3": 1.17, "Ni1": -0.33, "Ni2": -0.52, "Ni3": -0.42, "Ni4": -0.44}, "mean_basin_volumes_Å3": {"La": 18.9, "Ni": 13.7, "Cu": 14.6}}, "ground_state": {"method": "r²SCAN", "program": "our DFT code", "energy_above_hull_meV_per_atom": 43, "magnetic_order": "none"}, "run_times": {"this_property": ["Our DFT code, r²SCAN single point with Bader charges (12 atoms, 500 k-points): 74 s on 4 vCPUs (AMD EPYC)."]}}